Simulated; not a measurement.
{"formula": "BaRhSn", "space_group": "C2/m", "property": "Bader charges", "method": {"name": "r²SCAN, with Bader's analysis of the density", "program": "our DFT code", "known_error": "In our tests on over 100 crystals, our DFT code's and VASP's mean charges of an element differed by 0.01 e in the median, and by about 0.3 e at most, in perchlorates, where our DFT code's match a calculation with all the electrons."}, "notes": ["A Bader charge is not an oxidation state: in a salt it's usually smaller, and in an alloy it also counts how the atoms share the space.", "Our own script averages the atoms' charges, and gives any maximum of the density on a bond between two like atoms of a non-metal or metalloid to those atoms.", "Electrons between the atoms, as in an electride, count as an atom's unless the density has a maximum there.", "The values leave out spin–orbit coupling."], "structure": {"cell": {"a": 12.387, "b": 4.744, "c": 5.923, "beta": 100.33}, "sites": [["Ba", "4i", 0.1212, 0, 0.3295], ["Rh", "4i", 0.1989, 0, 0.8843], ["Sn", "4i", 0.3951, 0, 0.1531]], "relaxed_in": "r²SCAN", "starting_structure": "a calculated one from the Open Quantum Materials Database"}, "values": {"mean_charges_e": {"Ba": 1.22, "Rh": -0.93, "Sn": -0.29}, "mean_basin_volumes_Å3": {"Ba": 28.4, "Rh": 25.0, "Sn": 32.2}}, "ground_state": {"method": "r²SCAN", "program": "our DFT code", "energy_above_hull_meV_per_atom": 0, "magnetic_order": "none"}, "run_times": {"this_property": ["Our DFT code, r²SCAN single point with Bader charges (6 atoms, 576 k-points): 34 s on 4 vCPUs (AMD EPYC)."]}}